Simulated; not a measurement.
{"formula": "GeSe", "space_group": "R-3m", "property": "plasma frequency and Fermi velocity", "method": {"name": "r²SCAN+rVV10", "program": "The DFT code and BoltzTraP2 26.3.1", "known_error": "In our tests on 28 metals, its plasma frequencies missed the measured ones by 13% in the median and were mostly too high, most of all in the magnets Fe and FeSn, at 1.7 and 2.6 times the measured."}, "notes": ["BoltzTraP2 interpolated the bands from 598 irreducible k-points. The sums over the Fermi surface are at 300 K, without spin–orbit coupling. The plasma frequency is Drude's, unscreened. All electrons are taken to have one mean free path λ, which isn't calculated. Correlations that make electrons heavier are left out."], "caution": "Some of these results are doubtful; see the notes after them.", "values": {"plasma_frequency_eV": 0.31, "rms_fermi_velocity_1e5_m_per_s": 2.1, "resistivity_times_mean_free_path_1e-16_ohm_m2": null, "lowest_plasma_frequency_eV": 0.3, "highest_plasma_frequency_eV": 0.32, "resistivity_times_mean_free_path_along_best_axis_1e-16_ohm_m2": null, "resistivity_times_mean_free_path_along_worst_axis_1e-16_ohm_m2": null}, "structure": {"cell": {"a": 3.75, "c": 23.481}, "sites": [["Ge", "6c", 0, 0, 0.2079], ["Se", "6c", 0, 0, 0.4017]], "relaxed_in": "r²SCAN+rVV10", "starting_structure": "a calculated one from the Alexandria database"}, "ground_state": {"method": "r²SCAN+rVV10", "program": "dft", "energy_above_hull_meV_per_atom": 0, "magnetic_order": "none"}, "notes_on_the_results": {"notes": ["The plasma frequency is 0.32 eV in the ab plane and 0.30 along c, with a root mean square of 0.31. On their own k-mesh, these sums have 0.020 states per eV and atom at the Fermi level.", "The resistivity times λ is 1200 × 10⁻¹⁶ Ω m² in the ab plane and 1100 along c, with a harmonic mean of 1200. A product of over 999 isn't given as a value, since it is only rough, and the k-mesh's noise can make it far too low.", "In this method it has few carriers, whose number rests on a slight overlap of the bands, so these figures are only rough.", "The remaining notes are on the crystal's structure and ground state.", "The ground state's bands, in r²SCAN+rVV10, touch or overlap only slightly, and that functional can close a real gap."]}, "run_times": {"this_property": ["r²SCAN+rVV10 single point with band energies, 4 runs (4 atoms, 512 k-points): from 10 s (bands at 88 k-points) to 16 s (bands at 320 k-points) on 4 vCPUs (AMD EPYC), summing to 56 s.", "r²SCAN+rVV10 single point with band energies (4 atoms, 512 k-points, bands at 598 k-points): 7 s on 16 vCPUs (AMD EPYC).", "BoltzTraP2, band interpolation and Boltzmann transport, 3 runs (4 atoms, 2 bands): from 3 s (88 irreducible k-points) to 6 s (598 irreducible k-points) on 4 vCPUs (Intel Xeon), summing to 12 s.", "Together these used 6.4 vCPU-minutes."]}}